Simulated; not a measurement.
{"formula": "RbTlCl3", "space_group": "R-3", "property": "effective masses", "method": {"name": "r²SCAN+rVV10 without spin–orbit coupling or phonons, as the bare bands' conductivity masses, averaged over each edge's carriers at 300 K", "program": "The DFT code and BoltzTraP2 26.3.1", "known_error": "In our tests against HSE06 with spin–orbit coupling, r²SCAN's mean masses were 8% off for the electrons of 12 semiconductors and 13% off for the holes of nine, which were mostly too light."}, "notes": ["A carrier's mass is the harmonic mean over directions.", "The distance to the next band is the least at one k-point, among the states within 0.1 eV of the edge.", "Spin–orbit coupling on its heavy atoms can change the masses markedly.", "Coordinates of k are in the reciprocal axes of the conventional cell.", "The remaining notes are on the crystal's structure and ground state.", "The gap of a halide in r²SCAN+rVV10 is typically 25 to 35% too narrow, by our tests."], "values": {"electron_mass_mₑ": 0.58, "electron_masses_by_direction_mₑ": {"in the ab plane": 0.5, "along c": 0.85}, "electron_density_of_states_mass_mₑ": 1.3, "effective_density_of_conduction_states_at_300_K_per_cm3": 3.6e+19, "conduction_bottom_at": "zone-boundary point k = (0.5, 0, 0.5)", "distance_to_the_next_conduction_band_eV": 3.13, "hole_mass_mₑ": 1.1, "hole_masses_by_direction_mₑ": {"in the ab plane": 1.0, "along c": 1.4}, "hole_density_of_states_mass_mₑ": 3.7, "effective_density_of_valence_states_at_300_K_per_cm3": 1.8e+20, "valence_top_at": "zone-boundary point k = (0, 0.5, 1)", "distance_to_the_next_valence_band_eV": 1.07}, "structure": {"cell": {"a": 7.963, "c": 17.552}, "sites": [["Rb", "6c", 0, 0, 0.2425], ["Tl", "3a", 0, 0, 0], ["Tl", "3b", 0, 0, 0.5], ["Cl", "18f", 0.0409, 0.4313, 0.7512]], "relaxed_in": "r²SCAN+rVV10", "starting_structure": "a calculated one from the Alexandria database"}, "ground_state": {"method": "r²SCAN+rVV10", "program": "dft", "energy_above_hull_meV_per_atom": 29, "magnetic_order": "none"}, "run_times": {"this_property": ["r²SCAN+rVV10 single point with band energies (10 atoms, 3×3×3 k-mesh, bands at 30 k-points): 13 s on 4 vCPUs (Intel Xeon).", "r²SCAN+rVV10 single point with band energies, 5 runs (10 atoms, 3×3×3 k-mesh): from 5 s (bands at 110 k-points) to 21 s (bands at 320 k-points) on 16 vCPUs, summing to 61 s.", "BoltzTraP2, band interpolation and Boltzmann transport (10 atoms, 2 bands, 583 irreducible k-points): 11 s on 4 vCPUs (Intel Xeon).", "Together these used 18 vCPU-minutes."]}}